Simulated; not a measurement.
{"formula": "Li3La2AlSn4", "space_group": "P-4m2", "property": "optical response and colour of a metal", "method": {"name": "r²SCAN", "program": "dft", "known_error": "In our tests on 21 metals, its reflectance near 633 nm missed the measured one by 4 percentage points in the median, but by 19 to 28 in copper, TiN and AuAl₂, and in an earlier test by 38 in VN."}, "notes": ["The spectrum is that of independent particles, without local fields or spin–orbit coupling. The free electrons' damping isn't calculated, but taken as 0.1 eV. The transitions between bands are smeared by 0.1 eV, and their lifetimes, which would smooth peaks and dips, are left out.", "A reflectance is a flat surface's at normal incidence, and the colour is that of its mirror reflection in daylight. They and ε are means over polarisations. The film is free-standing and has that mean ε, and the sunlight is AM1.5G. The sphere is far smaller than the wavelength, and a value for a range is a mean over photon energy.", "r²SCAN misplaces the f levels of La, so the transitions from or to them are unreliable.", "The lowest plasmon is taken as the first energy at which ε₁ rises through zero with an ε₂ under 2, or under 5 if that zero is sharp. The strongest peak of energy loss can lie far higher. Over 8 eV ε₁ often grazes zero, so the plasmon can be many eV wide, and another zero could have counted. Its energy hasn't been tested against measurement."], "values": {"unscreened_plasma_energy_of_free_electrons_eV": 2.43, "least_unscreened_plasma_energy_over_polarisations_eV": 1.03, "polarisation_of_plasmon_and_onset": "across c", "lowest_plasmon_eV": 12.84, "interband_onset_eV": null, "reflectance_percent": {"450 nm": 55, "550 nm": 51, "633 nm": 50, "650 nm": 49}, "permittivity_at_633_nm": {"ε1": 9.2, "ε2": 21}, "interband_ε2": {"0.5 eV": 46, "0.75 eV": 21, "1 eV": 17, "1.25 eV": 15, "1.5 eV": 17, "2 eV": 21, "3 eV": 18, "5 eV": 7.0}, "colour_CIELAB": {"L*": 77, "a*": 1, "b*": -4, "C*": 4}, "sunlight_absorbed_by_an_opaque_piece_percent": 48, "daylight_through_a_10_nm_film_percent": 21, "width_of_hyperbolic_range_eV": 0.25, "absorption_of_a_small_sphere_in_water_um2_per_um3": {"400 to 700 nm": 11, "700 to 1350 nm": 5.7}, "mean_interband_ε2_from_800_to_2500_nm": 20}, "structure": {"cell": {"a": 4.512, "c": 11.472}, "sites": [["Li", "1a", 0, 0, 0], ["Li", "2g", 0, 0.5, 0.3686], ["La", "2g", 0, 0.5, 0.7419], ["Al", "1b", 0.5, 0.5, 0], ["Sn", "1c", 0.5, 0.5, 0.5], ["Sn", "1d", 0, 0, 0.5], ["Sn", "2g", 0, 0.5, 0.1429]], "relaxed_in": "r²SCAN", "starting_structure": "a calculated one from the Alexandria database"}, "ground_state": {"method": "r²SCAN", "program": "dft", "energy_above_hull_meV_per_atom": 0, "magnetic_order": "none"}, "notes_on_the_results": {"notes": ["The free electrons' plasma energy is 2.43 eV (2.9 across c and 1.0 along c). The plasmon is given for light polarised across c, where the crystal conducts best. That polarisation's ε₁ first rises through zero at 1.13 eV, but with an ε₂ of 16 that is too damped to count as a plasmon. The lowest zero that is sharp, or has little loss, is the plasmon at 12.84 eV.", "Up to 8 eV, the mean ε₂ of the transitions between bands has a local peak of 23 at 2.7 eV. For light polarised across c, the ε₂ of the transitions between bands is already over 1 at 0.3 eV, the lowest energy that is looked at, so no onset is given. A clear window, in which it stays under 1 just above the plasmon, is looked for only where the plasmon lies under 5 eV.", "The absorption of a small sphere of it in water has no strong, clear peak between 0.5 and 5 eV, but rises to 77 μm² per μm³ by 5 eV. The sphere's plasmon needs ε₁ near −3.5 and a small ε₂.", "From 0.47 eV to 0.72 eV the crystal is hyperbolic: ε₁ is negative for one polarisation and positive for another, and in both larger in size than ε₂. The loss matters least at 0.56 eV, where ε is −58 + 47i across c and 19 + 13i along c. Its lower end is set by the positive ε₁, and just beyond it ε is 16 + 17i along c. Its upper end is set by the negative ε₁, and just beyond it ε is −26 + 27i across c."]}, "run_times": {"this_property": ["r²SCAN single point with independent-particle optics (10 atoms, 256 k-points, 128-point k-mesh for the optics, 136 bands, k·p interpolation between the k-points): 51 s on 4 vCPUs (AMD EPYC)."]}}